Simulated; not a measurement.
{"formula": "K2VBr4", "space_group": "Cmmm", "property": "refractive index and optical absorption", "method": {"name": "r²SCAN+U+rVV10 by independent particles, moved to HSE06's gap, without excitons, local fields, phonons or spin–orbit coupling", "program": "dft", "known_error": "We have no test on magnets, and in our tests on 54 other crystals with direct gaps over 1.2 eV, it missed the refractive index measured below the gap by 3% on average."}, "notes": ["In a magnet one shift for all transitions is crude, and those within an ion's own shell, which colour many such crystals, are missing.", "The onsets share the error of HSE06's gap. In our tests on 44 magnetic insulators of 3d metals, HSE06 missed the measured gap, mostly an edge of absorption, by 0.7 eV on average, and was usually too wide.", "Coordinates of k are in the reciprocal axes of the conventional cell.", "The remaining notes are on the crystal's structure and ground state.", "In our tests on five chlorides and bromides, the gap in r²SCAN with a U was up to 1.5 eV too narrow.", "r²SCAN+U+rVV10 can choose the wrong magnetic order, or give one to a crystal that really has none."], "caution": "Some of these results are doubtful; see the notes after them.", "values": {"refractive_index_at_long_wavelengths": 1.65, "electronic_permittivity": 2.71, "refractive_index_at_589_nm": 1.67, "refractive_index_at_589_nm_by_polarisation": {"along a": 1.66, "along b": 1.67, "along c": 1.69}, "birefringence_at_long_wavelengths": 0.023, "birefringence_at_589_nm": 0.028, "abbe_number": 36, "onset_of_direct_absorption_at_1_per_μm_eV": 4.44, "onset_above_band_gap_eV": 0.52, "onset_of_direct_absorption_at_10_per_μm_eV": 5.96, "direct_absorption_at_589_nm_per_μm": 0, "efficiency_of_an_ideal_solar_cell_0.5_μm_thick_by_direct_absorption_percent": 0.0}, "structure": {"cell": {"a": 9.707, "b": 12.631, "c": 4.079}, "sites": [["K", "4e", 0.25, 0.25, 0], ["V", "2c", 0.5, 0, 0.5], ["Br", "4g", 0.3149, 0, 0], ["Br", "4j", 0, 0.2881, 0.5]], "relaxed_in": "r²SCAN+U+rVV10 (U = 1 eV on V)", "starting_structure": "a calculated one, made by putting other elements into a structure from the Materials Project or the Crystallography Open Database and relaxing it with the learned potential PET-OMat"}, "ground_state": {"method": "r²SCAN+U+rVV10", "program": "dft", "energy_above_hull_meV_per_atom": 57, "magnetic_order": "ferromagnetic", "kind_of_order_is_decided_in_this_method": false}, "notes_on_the_results": {"notes": ["Every transition is moved up by 0.99 eV, which makes the least direct gap 3.92 eV, as in HSE06. That is also its band gap.", "The transition across r²SCAN+U+rVV10's least direct gap, at the zone-boundary point k = (0, 1, 0), is forbidden or nearly so: its Kane energy 2|p|²/m is under 0.01 eV. The first transition at that point whose mean Kane energy is 1 eV or more lies 2.14 eV higher.", "Direct absorption that is under 1 per μm, but can still matter in a thick piece, begins at the least direct gap of 3.92 eV.", "Some polarisation reaches 1 per μm at 4.22 eV, but from 4.66 to 5.61 eV none does, and only at 5.81 eV do they all. By axis, it is first reached at 4.22 eV along a, 5.72 eV along b and 4.38 eV along c. In between, the strongest absorption falls back to 0.11 per μm, at 4.74 eV.", "Up to 11 eV, the mean ε₂, smoothed by 0.1 eV, has peaks of 0.18 at 4.5 eV, 1.3 at 6.1 eV, 3.0 at 7.4 eV and 3.7 at 9.9 eV.", "A weaker band lies below the main absorption, and the onset at 1 per μm may be either's.", "The remaining notes are on the crystal's structure and ground state.", "The magnetic order is undecided, since the lowest states are too close to rank with confidence.", "The gap depends on the order: in r²SCAN+U+rVV10 and on the same k-points, another state, with opposed spins and no net moment, has a gap that is 0.11 eV wider."]}, "run_times": {"this_property": ["HSE06 single point with band energies (7 atoms, 45 k-points, bands at 8 k-points, spin-polarised): 47 s on 16 vCPUs (Intel Xeon).", "r²SCAN+U+rVV10 single point with independent-particle optics (7 atoms, 168 k-points, 84-point k-mesh for the optics, 79 bands, k·p interpolation between the k-points, spin-polarised): 91 s on 4 vCPUs (Intel Xeon).", "r²SCAN+U+rVV10 single point with independent-particle optics (7 atoms, 168 k-points, 1 k-point for the optics, 23 empty bands, spin-polarised): 89 s on 4 vCPUs (Intel Xeon).", "Together these used 25 vCPU-minutes."]}}